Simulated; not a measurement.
{"formula": "GeNbS3", "space_group": "Pnma", "property": "band gap", "method": {"name": "HSE06, without phonons or spin–orbit coupling", "program": "dft", "known_error": "In our tests HSE06 closed several narrow gaps, of up to 0.3 eV, and an optical one of 0.75 eV. A zero can also be false where the real crystal has a lower symmetry."}, "notes": ["The calculation keeps the crystal's symmetry, so it could miss a gap that needs orbitals or charges to order, or atoms to pair."], "structure": {"cell": {"a": 12.05, "b": 3.415, "c": 10.79}, "sites": [["Ge", "4c", 0.1283, 0.25, 0.1181], ["Nb", "4c", 0.4603, 0.25, 0.8828], ["S", "4c", 0.0053, 0.25, 0.8491], ["S", "4c", 0.1842, 0.25, 0.3335], ["S", "4c", 0.3925, 0.25, 0.0949]], "relaxed_in": "r²SCAN+rVV10", "starting_structure": "a calculated one from the Alexandria database"}, "values": {"band_gap_eV": 0.0}, "ground_state": {"method": "r²SCAN+rVV10", "program": "dft", "energy_above_hull_meV_per_atom": 103, "band_gap_eV": 0.0, "magnetic_order": "none"}, "run_times": {"this_property": ["HSE06 single point with band energies (20 atoms, 48 k-points, bands at 5 k-points): 41 s on 32 vCPUs (AMD EPYC).", "HSE06 single point (20 atoms, 48 k-points): 26 s on 32 vCPUs (AMD EPYC).", "Together these used 36 vCPU-minutes."]}}